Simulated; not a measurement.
{"formula": "Rb3NpF6", "space_group": "P2_1/c", "property": "orbital make-up of the electronic states", "method": {"name": "r²SCAN+U (U = 1 eV on Np), with Löwdin's projections of the states", "program": "dft", "known_error": "We haven't tested it with a U on an f shell, and without a U another choice of orbitals often changes a share by 10 to 60% of itself, and typically moves a centre by 0.1 eV, or by 0.3 for an early metal's d and 0.7 for a metal's p."}, "notes": ["The DFT code projects the states on free atoms' orbitals, made orthogonal by Löwdin's method, and our own script averages over energy, so counts and shares are approximate.", "A shell's centre is the mean energy of the middle 80% of its filled states, over all its element's atoms, and its marks are the means around their 10% and 90% points. Its count includes its share of the bonds, so a formally empty shell has one too.", "What a shell has below the lowest energy that is counted, as in the 2s bands of N, O and F, is left out, so its count can be short.", "Energies are from the valence-band top, and states are counted down to −12 eV, or −17 for Rb 4p. A shell may have gaps between its marks, so its centre is a mean and needn't be a level. Weight in a distant band can pull a mark far out, and the centre too.", "The U lowers the filled states of the shell that it acts on and raises the empty ones, so these figures depend on its size.", "In reality the 5f states of Np are much changed by spin–orbit coupling and by correlation, which are left out, so their figures are only a rough guide.", "The shares of the highest filled and the lowest empty state are means over any states that are degenerate with them. Those within 0.3 eV can differ, since a flatter band nearby can outweigh that state.", "The d shell of Np is wide enough to take in part of the neighbours' states, so its weight in the filled states can be too high.", "These states are calculated without spin–orbit coupling, which would split Rb 4p.", "The remaining notes are on the crystal's structure and ground state.", "The ground state's moments on neptunium are the spins alone, without the orbital moments that spin–orbit coupling brings. The real moments on neptunium, and their order, may be quite different, or they may vanish.", "With spin–orbit coupling a gap in r²SCAN+U is usually too narrow, so it needn't be nearer the real one than the gap without.", "r²SCAN+U can choose the wrong magnetic order, or give one to a crystal that really has none."], "caution": "Some of these results are doubtful; see the notes after them.", "values": {"filled_shells": {"Rb 4p": {"electrons_per_atom": 6.0, "centre_eV": -11.84, "lower_mark_eV": -12.0, "upper_mark_eV": -11.5}, "Np 6d": {"electrons_per_atom": 0.9, "centre_eV": -6.11, "lower_mark_eV": -6.7, "upper_mark_eV": -5.9}, "Np 5f": {"electrons_per_atom": 4.2, "centre_eV": -0.25, "lower_mark_eV": -2.8, "upper_mark_eV": 0.0}, "F 2p": {"electrons_per_atom": 5.6, "centre_eV": -5.62, "lower_mark_eV": -6.3, "upper_mark_eV": -5.2}}, "shares_within_0.3_eV_of_the_valence_band_top_percent": {"Np 5f": 95, "F 2p": 5, "the rest": 1}, "shares_within_0.3_eV_of_the_conduction_band_bottom_percent": {"Np 6d": 1, "F 2p": 1, "the rest": 98}, "shares_of_the_highest_filled_state_percent": {"Np 5f": 94, "F 2p": 5, "the rest": 1}, "shares_of_the_lowest_empty_state_percent": {"Np 6d": 1, "the rest": 99}, "other_spins_edge_below_the_valence_band_top_eV": 5.02, "other_spins_edge_above_the_conduction_band_bottom_eV": 0.11, "top_and_bottom_have_opposite_spins": false}, "structure": {"cell": {"a": 6.686, "b": 6.952, "c": 11.395, "beta": 123.43}, "sites": [["Rb", "2a", 0, 0, 0], ["Rb", "4e", 0.2165, 0.0544, 0.7418], ["Np", "2d", 0.5, 0, 0.5], ["F", "4e", 0.1699, 0.1813, 0.4452], ["F", "4e", 0.2396, 0.7388, 0.4174], ["F", "4e", 0.3974, 0.0656, 0.2737]], "relaxed_in": "r²SCAN+U (U = 1 eV on Np)", "starting_structure": "a calculated one from the Alexandria database"}, "ground_state": {"method": "r²SCAN+U", "program": "dft", "energy_above_hull_meV_per_atom": 49, "magnetic_order": "ferromagnetic", "kind_of_order_is_decided_in_this_method": false}, "notes_on_the_results": {"notes": ["The highest energy at which Rb 4p holds most of the states is −11.49 eV, and the next band begins 4.95 eV above that.", "The rest of the states lies in shells that aren't named, such as most elements' outer s, or in no orbital, as between the atoms. At the conduction-band bottom it is so large that the named shells are a poor description. Most metals' empty p shells aren't projected on, so their neighbours' counts and shares take in part of that weight.", "The remaining notes are on the crystal's structure and ground state.", "The magnetic order is undecided, since the lowest states are too close to rank with confidence.", "The gap depends on the order: in r²SCAN+U and on the same k-points, another state, with opposed spins and no net moment, has a gap that is 0.05 eV wider.", "The electrons with a U may settle in several states, and this is the lowest that a search found in this cell."]}, "run_times": {"this_property": ["r²SCAN+U single point with density of states (20 atoms, 48 k-points, 432-point k-mesh for the density of states, spin-polarised): 67 s on 16 vCPUs (AMD EPYC)."]}}